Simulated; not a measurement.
{"property": "core-level binding energies and their shifts (XPS)", "surface": "hydroxylated monoclinic ZrO₂(-111), with 4.5 bridging OH per nm²", "species": "What this step leaves on the surface.", "step": "First ligand exchange, on hydroxylated monoclinic ZrO₂(-111), with 4.5 bridging OH per nm²: HfCl₄ binds at O–H and loses Cl as HCl", "equation": "O–H* + HfCl₄ → O–HfCl₃* + HCl", "notation": "A star marks what is bound to the surface.", "molecules": ["HfCl₄, hafnium tetrachloride", "HCl, hydrogen chloride"], "structure_from": "r²SCAN+rVV10 in our DFT code relaxed it, after a search with a learned potential. In that functional the step's energy is -1.96 eV, where a negative one is downhill. That doesn't show that the step occurs, and the product may have lower forms.", "series": ["Core levels after a step on several surfaces: HfCl₄ binds at X–H and loses Cl as HCl, changing the surface", "Core levels after a step on hydroxylated monoclinic ZrO₂(-111), with 4.5 bridging OH per nm²: MCl₄ binds at O–H and loses Cl as HCl, changing the central atom M", "Core levels after a step on hydroxylated monoclinic ZrO₂(-111), with 4.5 bridging OH per nm²: HfL₄ binds at O–H and loses L as HL, changing the ligand L"], "slab": "The slab was cut from the bulk crystal, with 3 trilayers, of which the lowest is held. Water was split on it, at places that were sought with the learned potential PET-MAD and ranked in r²SCAN+rVV10. Its back has the same ending, which is held too. Here its cell has 78 O, 36 Zr, 11 H, Hf and 3 Cl in all, on 1.33 nm², which makes 0.75 of the added species per nm². Every OH bridges two Zr, whereas half of those on the like face of HfO₂ are terminal, so the two differ in their sites as well as their cation.", "definition": "A binding energy is the energy that takes one electron out of that atom's core shell, with the other electrons relaxed and the nuclei held, as in the main line of an X-ray photoelectron spectrum (XPS). It counts from the clean face's vacuum level, with the substrate's own lines held where they are on the clean face, as spectra are aligned in practice. A measured spectrum counts from the sample's Fermi level, and so lies several eV lower, so it's the distances between the lines here, the substrate's included, that compare with one. A shift is this line less the other, so that a positive one is a higher binding energy. Its initial-state part is the change in the depth of the shell's Kohn–Sham level without a hole, and its final-state part is the rest, which is negative where the hole is better screened. Satellites, multiplets and vibrations are left out.", "method": "Plane-wave PAW DFT in VASP 6.6.1, in r²SCAN, HSE06 and PBEsol, all on that one structure, with a cutoff of 450 eV, real-space projectors, Gaussian smearing of 0.05 eV, the Γ point, and the Coulomb kernel cut off across the vacuum. The PAW files are O, Zr_sv, H, Hf_sv_GW and Cl_GW. Each energy is the difference of two self-consistent total energies, with and without the hole (ΔSCF). The hole is spherical and has no spin, and the rest of the core is frozen. The runs have no spin. The electron leaves the slab. Our own classical correction turns the thin slab, with a hole in every cell, into a thick solid with one hole. It treats the hole as a charge in a layered dielectric (after Komsa and Pasquarello, Phys. Rev. Lett. 110, 095505, 2013), whose permittivity is the slab's own answer to a field in r²SCAN. With a hole the bands' fillings are held, with few or no empty bands, so VASP's warnings of too few bands and of their order are expected. The energy is minimised until a step gains under 3 meV, or for at most 16 steps (twice, if those still gain over 30), in PBEsol from the ground state's orbitals, and then in each other functional from the last one's. That aims at the state which grows out of the ground state, though where the hole pulls an empty level down, electrons can drift into it. Charges are Bader's, from critic2, and count the hole's own. They're only a rough guide to a shift, since a hole makes its atom's basin swell, and the border between two atoms of one element moves easily. So a species' gain of Bader electrons overstates what the hole draws from the slab, most of all where its atom is bonded to the surface. A bond here is a distance within about 0.4 Å of the sum of two covalent radii.", "scale": "The calculation gives only differences, so each functional is made to match one measured line of each element, which no shift depends on: Hf 4f7/2 at 14.2 eV from the Fermi level in hafnium (as given by the X-Ray Data Booklet), with HSE06 made to match r²SCAN on HfCl4 gas instead; Cl 2p3/2 at 207.39 eV in HCl gas (as given by Beach, 1985); O 1s at 539.9 eV in H2O gas (as given by Ozaki et al., 2016); Zr 3d5/2 at 178.8 eV from the Fermi level in zirconium (as given by the X-Ray Data Booklet), with HSE06 made to match r²SCAN on ZrCl4 gas instead. ", "known_errors": "Our lab check was on OH, water and small molecules on oxides, half of them on TiO₂. r²SCAN missed 14 measured shifts between two lines of one element in one sample by 0.30 eV on average, or 11% of their mean size (HSE06 by 0.31 eV and PBEsol by 0.29 eV), and by 1.1 at most, and had the right sign in 14 of the 14 of 0.2 eV or more. It missed 4 distances between lines of unlike elements by 0.34 eV on average, or 0.16% (HSE06 by 0.26 eV and PBEsol by 0.53 eV), and by 0.5 at most. That met our own marks. It had no case like this one, with such a species on this sort of substrate, so these values' errors may be larger. A transition metal's own line in a compound is less sure: r²SCAN missed 6 measured shifts of Ti, Cr, Fe and Co between gases by 0.45 eV on average, or 18% (HSE06 by 0.30 eV). The scale of Hf and Zr is set in a metallic crystal, and carries over to other materials less well. On such scales r²SCAN's binding energies of gases were off from measurements by -0.1 to +0.1 eV for Sn, -1.2 to -0.3 eV for Ti, -1.1 to -0.3 eV for Cr, +0.3 to +0.4 eV for Fe and +0.2 to +0.9 eV for Co (at most 0.3%), and no other element was tested. A distance between such a line and another element's has that error too, and shifts between like compounds should be surer. On the molecules by which we chose the PAW files, r²SCAN's shifts differed on average from those of all-electron PySCF, whose whole core relaxes, by 0.04 eV for Hf (2%; 3 molecules; 0.25 eV in the final-state part alone), 0.09 eV for Cl (3%; 7 molecules; 0.03 eV in the final-state part alone), 0.03 eV for O (2%; 8 molecules; 0.05 eV in the final-state part alone) and 0.05 eV for Zr (2%; 4 molecules; 0.05 eV in the final-state part alone). In tests on a few insulators and semiconductors, a line moved by 0.03 eV on average and 0.16 at most with the holes twice as far apart, at the same coverage (21 holes, in PBEsol); by 0.03 eV on average and 0.10 at most with a thicker slab (9 holes, in PBEsol); by 0.01 eV on average and 0.08 at most with a finer k-mesh (15 holes, in PBEsol); by 0.03 eV on average and 0.13 at most with a cutoff of 600 eV and exact projectors (9 holes, in r²SCAN). Between our thin slabs of one compound, the distance of the substrate's own lines from each other varies by up to about 0.4 eV (0.7 in SrTiO₃). No shift of a surface species from a free molecule was checked against measurements, and such a one also has the error of the face's vacuum level. The lines are for this coverage, and include the field of the species in the other cells. In three PBEsol tests outside metals, a quarter of the coverage moved a line by 0.14 to 0.37 eV, or 14 to 27% of the species' change to the vacuum level. A line also depends on its structure: bonds 0.02 Å shorter moved one molecule's Hf 4f by 0.22 eV.", "not_calculated": "The lines of 3 further sorts of atom in or beside the species.", "substrate": {"about": "Its own lines are of a hole on one atom near the clean slab's middle, which is only 5 Å under its outermost atoms, moved by their initial-state shifts to the mean of that element's atoms there.", "binding_energy_eV": {"Zr 3d5/2": {"r²SCAN": 186.1, "HSE06": 186.12, "PBEsol": 185.78}, "O 1s": {"r²SCAN": 534.66, "HSE06": 534.63, "PBEsol": 534.83}}, "standard_deviation_of_those_atoms'_levels_in_r²SCAN_eV": {"Zr": 0.05, "O": 0.22}, "electronic_permittivity_in_the_slab's_middle_in_r²SCAN": 4.9, "change_of_the_vacuum_level_from_the_clean_face's_in_r²SCAN_eV": 1.0}, "lines": [{"line": "Hf 4f7/2", "atom": "Hf1", "which_is": "Hf in Cl3Hf, bonded to 3 Cl, and to 3 O of the surface", "atoms_like_it_with_itself": 1, "bond_lengths_ang": {"Cl": [2.38, 2.48, 2.63], "surface O": [2.0, 2.06, 2.13]}, "height_over_the_clean_face's_outermost_heavy_atom_ang": 0.8, "binding_energy_eV": {"r²SCAN": 21.37, "HSE06": 21.38, "PBEsol": 20.98}, "shifts": [{"from": "free HfCl4's Hf bonded to 4 Cl", "eV": {"r²SCAN": -2.9, "HSE06": -2.89, "PBEsol": -2.91}, "initial-state_part_in_r²SCAN_eV": -1.66, "final-state_part_in_r²SCAN_eV": -1.24}], "in_r²SCAN": {"bader_charge_without_and_with_the_hole_e": [2.5, 2.57], "species'_gain_of_bader_electrons_with_the_hole": 0.5, "correction_for_the_hole's_images_already_included_eV": 2.54}}, {"line": "Cl 2p3/2", "atom": "Cl2", "which_is": "Cl in Cl3Hf, bonded to Hf, and to Zr of the surface", "atoms_like_it_with_itself": 1, "bond_lengths_ang": {"Hf": [2.63], "surface Zr": [2.77]}, "height_over_the_clean_face's_outermost_heavy_atom_ang": 1.2, "binding_energy_eV": {"r²SCAN": 202.97, "HSE06": 202.99, "PBEsol": 203.01}, "shifts": [{"from": "free HfCl4's Cl bonded to Hf", "eV": {"r²SCAN": -3.16, "HSE06": -3.16, "PBEsol": -3.13}, "initial-state_part_in_r²SCAN_eV": -1.88, "final-state_part_in_r²SCAN_eV": -1.28}], "in_r²SCAN": {"bader_charge_without_and_with_the_hole_e": [-0.72, 0.03], "species'_gain_of_bader_electrons_with_the_hole": 0.22, "correction_for_the_hole's_images_already_included_eV": 2.56}}, {"line": "Cl 2p3/2", "atom": "Cl3", "which_is": "Cl in Cl3Hf, bonded to Hf, and to Zr of the surface", "atoms_like_it_with_itself": 1, "bond_lengths_ang": {"Hf": [2.48], "surface Zr": [2.86]}, "hydrogen_bonds": ["accepted from O, 2.23 Å from the H"], "height_over_the_clean_face's_outermost_heavy_atom_ang": 1.5, "binding_energy_eV": {"r²SCAN": 203.44, "HSE06": 203.48, "PBEsol": 203.49}, "shifts": [{"from": "free HfCl4's Cl bonded to Hf", "eV": {"r²SCAN": -2.69, "HSE06": -2.67, "PBEsol": -2.65}, "initial-state_part_in_r²SCAN_eV": -1.4, "final-state_part_in_r²SCAN_eV": -1.29}], "in_r²SCAN": {"bader_charge_without_and_with_the_hole_e": [-0.68, 0.04], "species'_gain_of_bader_electrons_with_the_hole": 0.24, "correction_for_the_hole's_images_already_included_eV": 2.6}}, {"line": "Cl 2p3/2", "atom": "Cl4", "which_is": "Cl in Cl3Hf, bonded to Hf", "atoms_like_it_with_itself": 1, "bond_lengths_ang": {"Hf": [2.38]}, "height_over_the_clean_face's_outermost_heavy_atom_ang": 2.7, "binding_energy_eV": {"r²SCAN": 203.18, "HSE06": 203.2, "PBEsol": 203.22}, "shifts": [{"from": "free HfCl4's Cl bonded to Hf", "eV": {"r²SCAN": -2.95, "HSE06": -2.95, "PBEsol": -2.92}, "initial-state_part_in_r²SCAN_eV": -1.91, "final-state_part_in_r²SCAN_eV": -1.04}], "in_r²SCAN": {"bader_charge_without_and_with_the_hole_e": [-0.66, 0.09], "species'_gain_of_bader_electrons_with_the_hole": 0.23, "correction_for_the_hole's_images_already_included_eV": 2.78}}, {"line": "O 1s", "atom": "O5", "which_is": "surface O bonded to H and Zr, and to Hf of the species", "atoms_like_it_with_itself": 1, "bond_lengths_ang": {"H": [0.96], "Zr": [2.17], "species Hf": [2.06]}, "height_over_the_clean_face's_outermost_heavy_atom_ang": 0.4, "binding_energy_eV": {"r²SCAN": 536.55, "HSE06": 536.57, "PBEsol": 536.56}, "shifts": [{"from": "the substrate's own line", "eV": {"r²SCAN": 1.89, "HSE06": 1.94, "PBEsol": 1.73}, "initial-state_part_in_r²SCAN_eV": 0.87, "final-state_part_in_r²SCAN_eV": 1.02}], "in_r²SCAN": {"bader_charge_without_and_with_the_hole_e": [-1.3, -0.81], "correction_for_the_hole's_images_already_included_eV": 2.47}}, {"line": "Zr 3d5/2", "atom": "Zr6", "which_is": "surface Zr bonded to 6 O, and to Cl of the species", "atoms_like_it_with_itself": 2, "bond_lengths_ang": {"O": [2.04, 2.05, 2.09, 2.13, 2.27, 2.3], "species Cl": [2.77]}, "height_over_the_clean_face's_outermost_heavy_atom_ang": -1.5, "binding_energy_eV": {"r²SCAN": 185.97, "HSE06": 185.98, "PBEsol": 185.65}, "shifts": [{"from": "the substrate's own line", "eV": {"r²SCAN": -0.14, "HSE06": -0.14, "PBEsol": -0.14}, "initial-state_part_in_r²SCAN_eV": -0.2, "final-state_part_in_r²SCAN_eV": 0.06}], "in_r²SCAN": {"bader_charge_without_and_with_the_hole_e": [2.65, 2.69], "range_of_the_like_atoms'_initial-state_shifts_from_this_one_eV": [0.0, 0.27], "correction_for_the_hole's_images_already_included_eV": 2.28}}, {"line": "O 1s", "atom": "O7", "which_is": "surface O bonded to 3 Zr, and to Hf of the species", "atoms_like_it_with_itself": 1, "bond_lengths_ang": {"Zr": [2.16, 2.27, 2.34], "species Hf": [2.13]}, "height_over_the_clean_face's_outermost_heavy_atom_ang": -1.1, "binding_energy_eV": {"r²SCAN": 534.45, "HSE06": 534.48, "PBEsol": 534.63}, "shifts": [{"from": "the substrate's own line", "eV": {"r²SCAN": -0.21, "HSE06": -0.16, "PBEsol": -0.2}, "initial-state_part_in_r²SCAN_eV": -0.23, "final-state_part_in_r²SCAN_eV": 0.02}], "in_r²SCAN": {"bader_charge_without_and_with_the_hole_e": [-1.33, -0.83], "correction_for_the_hole's_images_already_included_eV": 2.36}}, {"line": "O 1s", "atom": "O8", "which_is": "surface O bonded to 2 Zr, and to Hf of the species", "atoms_like_it_with_itself": 1, "bond_lengths_ang": {"Zr": [2.14, 2.28], "species Hf": [2.0]}, "height_over_the_clean_face's_outermost_heavy_atom_ang": -0.3, "binding_energy_eV": {"r²SCAN": 534.39, "HSE06": 534.39, "PBEsol": 534.55}, "shifts": [{"from": "the substrate's own line", "eV": {"r²SCAN": -0.27, "HSE06": -0.24, "PBEsol": -0.28}, "initial-state_part_in_r²SCAN_eV": -0.29, "final-state_part_in_r²SCAN_eV": 0.02}], "in_r²SCAN": {"bader_charge_without_and_with_the_hole_e": [-1.28, -0.79], "correction_for_the_hole's_images_already_included_eV": 2.4}}], "agreement_of_the_functionals": {"shifts_whose_sign_they_agree_on": 8, "shifts_whose_sign_they_disagree_on": 0, "their_mean_span": "0.05 eV, or 3% of the shifts' mean size"}, "clean_face's_top_atoms'_binding_energies_in_r²SCAN_eV": ["O bonded to H and 2 Zr, 0.0 Å deep: 535.68", "O bonded to H and 2 Zr, 0.3 Å deep: 536.22", "Zr bonded to 7 O, 1.2 Å deep: 186.55", "O bonded to 3 Zr, 1.2 Å deep: 534.07", "Zr bonded to 6 O, 1.7 Å deep: 185.88", "O bonded to 4 Zr, 2.6 Å deep: 534.58", "Zr bonded to 7 O, 2.0 Å deep: 186.24", "O bonded to 3 Zr, 1.8 Å deep: 534.34", "O bonded to 3 Zr, 2.8 Å deep: 534.17"], "structure": {"about": "In Å, with z along the outward normal. The atoms with lines are numbered, and the rest of the species and the slab's nearest atoms follow.", "cell_ang": [[11.97, 0.0, 0.0], [-4.981, 11.115, 0.0], [0.0, 0.0, 23.0]], "atoms": ["Hf1 0.00 0.00 0.00", "Cl2 -1.11 2.36 0.36", "Cl3 -2.24 -0.81 0.66", "Cl4 1.30 -0.78 1.84", "O5 1.63 1.18 -0.46", "Zr6 -1.65 2.53 -2.35", "O7 -0.37 0.69 -1.98", "O8 -0.03 -1.65 -1.13", "H 2.48 1.02 -0.06", "O -2.05 4.51 -2.13", "O -1.65 2.14 -4.36", "O -2.84 0.88 -1.90", "O 0.40 3.10 -2.52", "Zr 0.93 -2.64 -2.77", "Zr 1.59 1.33 -2.62", "H -4.22 -0.83 -0.36", "Zr -1.95 -1.03 -2.17", "O -3.78 2.97 -3.09", "O 3.63 0.93 -1.98", "O -0.80 -1.63 -3.69", "O 1.91 -0.66 -3.20", "O -0.36 -4.22 -2.52", "H 0.21 4.89 -0.47", "O 2.74 -2.64 -1.77", "H -3.62 6.85 -0.36", "O -4.81 -0.83 -1.12", "O -2.89 -2.86 -1.85", "O 1.07 1.23 -4.78", "Zr -3.45 3.06 -5.20", "Zr -4.70 0.92 -2.76", "Zr -4.11 5.05 -2.52"]}, "run_times": ["the ground state of a slab in VASP, in PBEsol and then r²SCAN and then HSE06, with its answer to a field (129 atoms): 3,848 s on 16 vCPUs (AMD EPYC).", "a core hole of a slab in VASP, in PBEsol and then r²SCAN and then HSE06, 8 runs (129 atoms): 2,243 to 2,967 s each on 16 vCPUs (AMD EPYC, Intel Xeon)."]}